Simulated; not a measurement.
{"formula": "C12H10F3N3O", "space_group": "P-1", "property": "refractive index and optical absorption", "method": {"name": "r²SCAN+rVV10 by independent particles, moved to HSE06's gap, without excitons, local fields, phonons or spin–orbit coupling", "program": "dft", "known_error": "In our tests on three crystals of molecules or rare-gas atoms the refractive index was 6 to 9% too high, partly because their relaxed cells are denser than the measured ones."}, "notes": ["Local fields, which are strong in a molecule or a molecular ion, would lower the index most along its bonds, and can halve the birefringence, though they hardly changed a carbonate's.", "The onsets rest on HSE06's gap, which is too narrow in such crystals, and leave out excitons, which lower a real edge and so take back much of that error, or reverse it. In our two tests, that gap lay 0.3 and 0.4 eV above the measured edge of absorption.", "Coordinates of k are in the reciprocal axes of the conventional cell.", "The remaining notes are on the crystal's structure and ground state.", "In a crystal of molecules, the gap in r²SCAN+rVV10 was typically 35 to 45% narrower than by G₀W₀ in our tests."], "values": {"refractive_index_at_long_wavelengths": 1.68, "electronic_permittivity": 2.82, "refractive_index_at_589_nm": 1.71, "refractive_index_at_589_nm_by_polarisation": {"along a": 1.57, "at 44° from b": 1.77, "at 21° from c": 1.79}, "birefringence_at_long_wavelengths": 0.194, "birefringence_at_589_nm": 0.221, "abbe_number": 27, "onset_of_direct_absorption_at_1_per_μm_eV": 4.73, "onset_above_band_gap_eV": 0.0, "onset_of_direct_absorption_at_10_per_μm_eV": 4.83, "direct_absorption_at_589_nm_per_μm": 0, "efficiency_of_an_ideal_solar_cell_0.5_μm_thick_by_direct_absorption_percent": 0.0}, "structure": {"cell": {"a": 6.674, "b": 8.368, "c": 11.253, "alpha": 110.96, "beta": 90.88, "gamma": 103.49}, "sites": [["C", "2i", 0.0106, 0.1964, 0.1338], ["C", "2i", 0.1999, 0.8998, 0.8649], ["C", "2i", 0.2254, 0.3529, 0.4591], ["C", "2i", 0.2358, 0.3261, 0.5737], ["C", "2i", 0.2457, 0.679, 0.1027], ["C", "2i", 0.248, 0.5224, 0.4583], ["C", "2i", 0.2633, 0.8309, 0.2283], ["C", "2i", 0.2709, 0.4736, 0.6863], ["C", "2i", 0.2835, 0.67, 0.5718], ["C", "2i", 0.2957, 0.4848, 0.8194], ["C", "2i", 0.2966, 0.6437, 0.6861], ["C", "2i", 0.3443, 0.7757, 0.8212], ["H", "2i", 0.0892, 0.6497, 0.0567], ["H", "2i", 0.2012, 0.2417, 0.3691], ["H", "2i", 0.2013, 0.9768, 0.8041], ["H", "2i", 0.2188, 0.1953, 0.5762], ["H", "2i", 0.2384, 0.5388, 0.3674], ["H", "2i", 0.2571, 0.995, 0.9619], ["H", "2i", 0.2639, 0.5639, 0.1222], ["H", "2i", 0.3028, 0.8011, 0.5695], ["H", "2i", 0.5025, 0.8598, 0.8374], ["H", "2i", 0.4696, 0.3029, 0.9622], ["O", "2i", 0.2882, 0.3664, 0.8608], ["N", "2i", 0.1768, 0.2734, 0.1305], ["N", "2i", 0.3299, 0.661, 0.8938], ["N", "2i", 0.3988, 0.7337, 0.0239], ["F", "2i", 0.1467, 0.7816, 0.3116], ["F", "2i", 0.2002, 0.9656, 0.2134], ["F", "2i", 0.4595, 0.8999, 0.286]], "relaxed_in": "r²SCAN+rVV10", "starting_structure": "a measured one from the Crystallography Open Database"}, "ground_state": {"method": "r²SCAN+rVV10", "program": "dft", "energy_above_hull_meV_per_atom": 321, "magnetic_order": "none"}, "notes_on_the_results": {"notes": ["Every transition is moved up by 0.80 eV, which makes the least direct gap 4.73 eV, as in HSE06. That is also its band gap.", "The transition across r²SCAN+rVV10's least direct gap, at the zone-boundary point k = (0.5, −0.5, 0.5), is forbidden or nearly so: its Kane energy 2|p|²/m is under 0.01 eV. The first transition at that point whose mean Kane energy is 1 eV or more lies 0.52 eV higher. But absorption is strong just above that gap, so the transition across the least direct gap doesn't describe the edge.", "Some polarisation reaches 1 per μm at 4.73 eV, and at 5.12 eV all of them do, a spread of 0.39 eV. The first polarisation lies at 31° from b and the last nearly perpendicular to the bc plane, 90° apart.", "Up to 12 eV, the mean ε₂, smoothed by 0.1 eV, has peaks of 3.1 at 5.2 eV, 3.5 at 5.6 eV and 2.7 at 9.0 eV.", "The remaining notes are on the crystal's structure and ground state.", "Its volume ends 6% smaller than in the measured structure from which it began. The calculation leaves out thermal and zero-point expansion."]}, "run_times": {"this_property": ["HSE06 single point with band energies (58 atoms, 12 k-points, bands at 7 k-points): 38 s on 16 vCPUs (Intel Xeon).", "r²SCAN+rVV10 single point with independent-particle optics (58 atoms, 36 k-points, 18-point k-mesh for the optics, 239 bands, k·p interpolation between the k-points): 49 s on 16 vCPUs (Intel Xeon).", "r²SCAN+rVV10 single point with independent-particle optics (58 atoms, 36 k-points, 1 k-point for the optics, 87 empty bands): 36 s on 16 vCPUs (Intel Xeon).", "Together these used 33 vCPU-minutes."]}}